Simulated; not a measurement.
{"material": "AlN with Sc on 29.2% of the cation sites, stress-free", "series": ["AlN with n Sc on cation sites, in a cell of 48 formula units, stress-free: the number n changes"], "method": "Plane-wave PAW DFT in our DFT code, with static nuclei, in a neutral periodic cell of 48 formula units, Al34Sc14N48. Structures were searched with the learned potential PET-MAD, which also proposed the steps, and relaxed on r²SCAN+rVV10's forces at the k-point (¼, ¼, ¼). Values in r²SCAN, PBEsol and LDA are each relaxed again in that functional, on its own lattice, and HSE06's are single points on the r²SCAN+rVV10 structures. Energies, gaps and charges are taken on four k-points that include Γ, after a search for lower electronic states, which also tries spin in the main method, and in the others if the gap is narrow. A gap is between the last filled and the first empty level there, a defect's included. The smooth cutoff is centred at 570 eV, or 510 eV in HSE06. The cell's size and c/a are free, and it keeps its hexagonal or cubic shape. The cations are in one fixed quasi-random arrangement. Coordinations are Hoppe's effective ones, with their weighted bond lengths. The layered structure is the wurtzite's own cell, relaxed with each column's mean buckling held at zero, so it needn't be a minimum. Rock salt and zinc blende have a quasi-random arrangement of their own. Two cells' levels are lined up by the mean electrostatic potential at their N atoms. There is no vibrational, surface or interface energy.", "known_errors": ["The checks against measurements give mean differences, for r²SCAN+rVV10 unless another method is named. Our marks were set beforehand. A value's is in brackets, and changes between compositions or stresses have to be within 50% of their size, with 80% going the right way.", "The lattice constant a, against AlScN and GaScN films: 0.8% off on 13 values (mark 1%); the changes are 31% off; 9 of 9 go the right way. This met our marks.", "The ratio c/a, against AlScN, AlBN, GaScN and ZnMgO films: 0.9% off on 20 values (mark 1.5%); the changes are 33% off; 12 of 12 go the right way. This met our marks.", "The HSE06 gap, against AlScN, AlBN, AlYN and ZnMgO films: 12% off on 13 values (mark 10%); the changes are 39% off; 7 of 8 go the right way. This missed our marks.", "The dopant's share past which rock salt is lower than wurtzite, against where it first appears in films: 33% off on 4 values (mark 25%). This missed our marks. It's 49% against 35 to 40% in AlScN, 37% against 58% in ZnMgO, and 19% against 30% in AlCrN.", "Other dopants weren't checked, nor the effects of vacancies or strain.", "VASP's r²SCAN+rVV10 differs by 1% on 7 energies (of 339 meV per formula unit on average).", "In undoped crystals, on 33 energies (of 350 meV per formula unit on average), the differences from the RPA are 3% for r²SCAN+rVV10, 5% for r²SCAN, 9% for PBEsol, 6% for LDA and 4% for HSE06.", "A doped cell's stress-free phases are searched twice, the second time harder. So a lower form may remain.", "Another quasi-random arrangement of the dopants changed 36 energies between phases by 5% on average, and 27 meV per formula unit at most."], "energy_over_the_wurtzite_phase_meV_per_formula_unit": {"layered hexagonal (held flat)": {"r²SCAN+rVV10": 96.8, "r²SCAN": 107.5, "PBEsol": 60.3, "LDA": 51.3, "HSE06": 94.8, "methods_agree_on_the_sign": "yes"}, "rock salt": {"r²SCAN+rVV10": 127.6, "r²SCAN": 172.8, "PBEsol": 47.9, "LDA": 25.5, "HSE06": 132.7, "methods_agree_on_the_sign": "yes"}, "zinc blende": {"r²SCAN+rVV10": 106.9, "r²SCAN": 105.9, "PBEsol": 100.0, "LDA": 103.6, "HSE06": 110.3, "methods_agree_on_the_sign": "yes"}}, "lowest_of_these": {"r²SCAN+rVV10": "wurtzite", "r²SCAN": "wurtzite", "PBEsol": "wurtzite", "LDA": "wurtzite", "HSE06": "wurtzite"}, "changes": {"from": "AlN, stress-free", "the layered hexagonal (held flat) phase's energy over the wurtzite phase's, in meV per formula unit": {"r²SCAN+rVV10": -120.6, "r²SCAN": -119.9, "PBEsol": -124.4, "LDA": -129.9, "HSE06": -121.1, "methods_agree_on_the_sign": "yes"}, "the rock salt phase's energy over the wurtzite phase's, in meV per formula unit": {"r²SCAN+rVV10": -173.3, "r²SCAN": -169.4, "PBEsol": -160.8, "LDA": -168.5, "HSE06": -157.7, "methods_agree_on_the_sign": "yes"}, "the zinc blende phase's energy over the wurtzite phase's, in meV per formula unit": {"r²SCAN+rVV10": 59.0, "r²SCAN": 57.6, "PBEsol": 55.5, "LDA": 58.5, "HSE06": 58.0, "methods_agree_on_the_sign": "yes"}, "the wurtzite phase's gap, in eV": {"r²SCAN+rVV10": -1.12, "r²SCAN": -1.1, "PBEsol": -0.83, "LDA": -1.18, "HSE06": -0.97, "methods_agree_on_the_sign": "yes"}, "the wurtzite phase's last filled and first empty levels, in eV": {"HSE06": [-0.05, -1.02]}}, "phases": {"wurtzite": {"search": "PET-MAD relaxed 51 starts, of which 51 kept this phase, and r²SCAN+rVV10 refined 2.", "r²SCAN+rVV10": {"a_A": 3.239, "c_A": 5.004, "c_over_a": 1.545, "mean_u": 0.3922, "least_and_most_buckling_of_a_column_A": [0.35, 0.63], "volume_per_cation_site_A3": 22.73, "by_element": {"Al": {"coordination": 4.0, "bond_A": 1.904, "bader_charge_e": 2.5}, "Sc": {"coordination": 4.0, "bond_A": 2.074, "bader_charge_e": 1.88}, "N": {"coordination": 3.8, "bond_A": 1.937, "bader_charge_e": -2.32}}}, "r²SCAN": {"a_A": 3.242, "c_A": 5.019}, "PBEsol": {"a_A": 3.245, "c_A": 4.992}, "LDA": {"a_A": 3.221, "c_A": 4.941}, "gap_eV": {"r²SCAN+rVV10": 3.77, "r²SCAN": 3.8, "PBEsol": 3.28, "LDA": 3.24, "HSE06": 4.66}}, "layered hexagonal (held flat)": {"r²SCAN+rVV10": {"a_A": 3.409, "c_A": 4.269, "c_over_a": 1.252, "mean_u": 0.5, "least_and_most_buckling_of_a_column_A": [0.0, 0.0], "volume_per_cation_site_A3": 21.49, "by_element": {"Al": {"coordination": 4.6, "bond_A": 1.971, "bader_charge_e": 2.51}, "Sc": {"coordination": 4.9, "bond_A": 2.106, "bader_charge_e": 1.88}, "N": {"coordination": 4.6, "bond_A": 2.004, "bader_charge_e": -2.33}}}, "r²SCAN": {"a_A": 3.414, "c_A": 4.276}, "PBEsol": {"a_A": 3.416, "c_A": 4.259}, "LDA": {"a_A": 3.389, "c_A": 4.219}, "gap_eV": {"r²SCAN+rVV10": 1.97, "r²SCAN": 1.99, "PBEsol": 1.59, "LDA": 1.53, "HSE06": 2.82}, "last_filled_and_first_empty_levels'_shifts_from_the_wurtzite_phase_eV": {"HSE06": [1.36, -0.48]}}, "rock salt": {"search": "PET-MAD relaxed 51 starts, of which 51 kept this phase, and r²SCAN+rVV10 refined 2.", "r²SCAN+rVV10": {"a_A": 4.191, "volume_per_cation_site_A3": 18.4, "by_element": {"Al": {"coordination": 5.9, "bond_A": 2.06, "bader_charge_e": 2.53}, "Sc": {"coordination": 5.9, "bond_A": 2.158, "bader_charge_e": 1.89}, "N": {"coordination": 5.8, "bond_A": 2.084, "bader_charge_e": -2.34}}}, "r²SCAN": {"a_A": 4.196}, "PBEsol": {"a_A": 4.191}, "LDA": {"a_A": 4.156}, "gap_eV": {"r²SCAN+rVV10": 1.89, "r²SCAN": 1.92, "PBEsol": 1.4, "LDA": 1.33, "HSE06": 2.7}, "last_filled_and_first_empty_levels'_shifts_from_the_wurtzite_phase_eV": {"HSE06": [1.14, -0.82]}}, "zinc blende": {"search": "PET-MAD relaxed 51 starts, of which 51 kept this phase, and r²SCAN+rVV10 refined 2.", "r²SCAN+rVV10": {"a_A": 4.51, "volume_per_cation_site_A3": 22.94, "by_element": {"Al": {"coordination": 4.0, "bond_A": 1.91, "bader_charge_e": 2.48}, "Sc": {"coordination": 4.0, "bond_A": 2.067, "bader_charge_e": 1.86}, "N": {"coordination": 3.8, "bond_A": 1.942, "bader_charge_e": -2.3}}}, "r²SCAN": {"a_A": 4.517}, "PBEsol": {"a_A": 4.513}, "LDA": {"a_A": 4.477}, "gap_eV": {"r²SCAN+rVV10": 3.33, "r²SCAN": 3.36, "PBEsol": 2.83, "LDA": 2.83, "HSE06": 4.11}, "last_filled_and_first_empty_levels'_shifts_from_the_wurtzite_phase_eV": {"HSE06": [-0.15, -0.7]}}}, "r²SCAN+rVV10_structure_of_the_wurtzite_phase": {"cell_A": [[9.716, 0.0, 0.0], [0.0, 11.22, 0.0], [0.0, 0.0, 10.009]], "fractional_positions": {"Al": "0.9995 0.0100 0.0012; 0.1614 0.2517 0.0029; 0.9977 0.1645 0.2520; 0.1609 0.4118 0.2496; 0.9935 0.0067 0.5033; 0.1524 0.2544 0.5005; 0.9948 0.1702 0.7522; 0.1573 0.4156 0.7528; 0.0024 0.4958 0.9993; 0.9981 0.6674 0.2555; 0.1580 0.9243 0.2556; 0.9910 0.4952 0.5040; 0.9952 0.6622 0.7480; 0.1591 0.9203 0.7507; 0.3298 0.1734 0.2607; 0.5040 0.4080 0.2581; 0.5097 0.2481 0.4989; 0.3318 0.4926 0.0084; 0.5021 0.7474 0.9989; 0.5083 0.9207 0.2576; 0.5120 0.7502 0.5050; 0.5051 0.9128 0.7462; 0.8361 0.2492 0.9996; 0.6704 0.1611 0.2582; 0.6743 0.9978 0.5042; 0.8324 0.2498 0.5043; 0.6749 0.1652 0.7468; 0.8370 0.4161 0.7542; 0.6629 0.4989 0.9982; 0.8387 0.9194 0.2564; 0.6767 0.5004 0.5057; 0.8318 0.7499 0.5063; 0.6728 0.6677 0.7505; 0.8398 0.9202 0.7469", "Sc": "0.1575 0.7513 0.9977; 0.1587 0.7528 0.4941; 0.3322 0.9997 0.0032; 0.5018 0.2528 0.0023; 0.3360 0.0000 0.4854; 0.3270 0.1664 0.7363; 0.5044 0.4170 0.7396; 0.3362 0.6681 0.2381; 0.3295 0.4932 0.4854; 0.3338 0.6669 0.7501; 0.6718 0.0002 0.9939; 0.8352 0.4131 0.2427; 0.8350 0.7506 0.9900; 0.6692 0.6692 0.2483", "N": "0.9988 0.0043 0.1926; 0.1618 0.2474 0.1954; 0.9933 0.1676 0.4424; 0.1434 0.4116 0.4365; 0.9993 0.0074 0.6921; 0.1460 0.2576 0.6889; 0.9998 0.1722 0.9433; 0.1658 0.4143 0.9459; 0.0131 0.5084 0.1874; 0.1546 0.7603 0.2111; 0.9827 0.6561 0.4450; 0.1483 0.9283 0.4416; 0.9973 0.4989 0.6948; 0.1517 0.7559 0.7064; 0.9976 0.6495 0.9340; 0.1536 0.9272 0.9399; 0.3342 0.0041 0.2223; 0.5027 0.2433 0.2127; 0.3293 0.1865 0.4540; 0.5198 0.4113 0.4507; 0.3330 0.9839 0.6968; 0.5147 0.2401 0.6882; 0.3214 0.1738 0.9445; 0.4973 0.4263 0.9457; 0.3341 0.4795 0.2050; 0.5041 0.7677 0.1856; 0.3474 0.6751 0.4498; 0.5205 0.9101 0.4455; 0.3169 0.4924 0.6913; 0.5161 0.7516 0.6928; 0.3389 0.6581 0.9678; 0.5005 0.9039 0.9340; 0.6714 0.9998 0.2042; 0.8324 0.2352 0.1896; 0.6719 0.1618 0.4483; 0.8314 0.4122 0.4509; 0.6716 0.9991 0.6970; 0.8339 0.2519 0.6947; 0.6786 0.1743 0.9343; 0.8336 0.4152 0.9504; 0.6534 0.4932 0.1871; 0.8466 0.7587 0.1975; 0.6715 0.6645 0.4553; 0.8367 0.9156 0.4492; 0.6850 0.5072 0.6949; 0.8357 0.7533 0.7001; 0.6570 0.6595 0.9424; 0.8500 0.9255 0.9339"}}, "run_times": ["one phase's search with PET-MAD, and its r²SCAN+rVV10 relaxations in our DFT code, 3 runs (96 atoms): 135 to 157 s each on 4 vCPUs (AMD EPYC).", "one phase's search with PET-MAD, and its r²SCAN+rVV10 relaxations in our DFT code, 3 runs (96 atoms): 105 to 170 s each on 8 vCPUs (AMD EPYC).", "one route's r²SCAN+rVV10 relaxations and elastic bands in our DFT code, with starts and steps from PET-MAD (96 atoms): 832 s on 4 vCPUs (AMD EPYC).", "r²SCAN+rVV10 single points in our DFT code, with a search for lower electronic states and Bader charges (96 atoms): 310 s on 16 vCPUs (AMD EPYC).", "the phases, bands and saddle relaxed again in r²SCAN, in our DFT code, with steps from PET-MAD (96 atoms): 437 s on 8 vCPUs (AMD EPYC).", "r²SCAN single points in our DFT code, with a search for lower electronic states (96 atoms): 151 s on 16 vCPUs (AMD EPYC).", "the phases, bands and saddle relaxed again in PBEsol, in our DFT code, with steps from PET-MAD (96 atoms): 290 s on 8 vCPUs (AMD EPYC).", "PBEsol single points in our DFT code, with a search for lower electronic states (96 atoms): 39 s on 16 vCPUs (AMD EPYC).", "the phases, bands and saddle relaxed again in LDA, in our DFT code, with steps from PET-MAD (96 atoms): 320 s on 8 vCPUs (AMD EPYC).", "LDA single points in our DFT code, with a search for lower electronic states (96 atoms): 33 s on 16 vCPUs (AMD EPYC).", "HSE06 single points in our DFT code, with a search for lower electronic states (96 atoms): 31 s on one H200."]}